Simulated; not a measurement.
{"formula": "YNi2Ge2", "space_group": "I4/mmm", "property": "electron–phonon coupling and superconductivity", "method": {"name": "Harmonic phonons and their coupling to the electrons by linear response in r²SCAN, without spin–orbit coupling, and then the isotropic Eliashberg equations, with an assumed μ* of 0.13, the conventional value (arXiv:cond-mat/9604124), which we take at the phonons' root mean square energy", "program": "dft", "known_error": "In our tests on 39 superconductors it gave 0.3 to 5.5 times the measured transition temperature, and typically 1.3 times, on 20 its λ was typically 1.5 times the value inferred from experiment, and a few metals that hardly superconduct, or don't, got transitions of up to 12 K."}, "notes": ["The mesh of phonons stands for a supercell 11 Å wide. The electrons' smearing of 0.4 eV, with which the phonons were calculated, can hide a weak charge-density wave. For the sums over the Fermi surface, the phonons and their coupling were interpolated onto a much denser mesh.", "In our test, V and two compounds of Ni got three to five times their measured transitions, and other crystals that are rich in V, Cr or Ni may too.", "Our own script gets the gap at 0 K, which is Δ and not 2Δ, from the isotropic transition by Mitrović's fit, the coherence length from that gap, and the penetration depth from λ and the plasma energy, as means over directions for a crystal without defects."], "caution": "Some of these results are doubtful; see the notes after them.", "values": {"electron_phonon_coupling_lambda": 0.44, "lambda_by_the_element_that_moves": {"Y": 0.08, "Ni": 0.19, "Ge": 0.18}, "three_lowest_branches_share_of_lambda_percent": 50, "most_strongly_coupled_share_of_the_zone_that_gives_half_of_lambda_percent": 38, "superconducting_temperature_K": 0.46, "superconducting_temperature_at_other_mu_star_K": {"0.10": 0.93, "0.16": 0.19}, "superconducting_temperature_anisotropic_K": 0.58, "superconducting_temperature_by_mcmillans_formula_K": 0.54, "superconducting_temperature_by_allen_and_dynes_formula_K": 0.55, "superconducting_gap_meV": 0.071, "london_penetration_depth_nm": 48, "coherence_length_nm": 1100, "sommerfeld_coefficient_with_phonon_enhancement_mJ_per_K2_per_mol_of_formula_units": 9.5, "states_of_both_spins_at_fermi_level_per_eV_per_atom": 0.56, "plasma_energy_eV": 4.9, "root_mean_square_fermi_speed_1e6_m_per_s": 0.51, "coupling_weighted_logarithmic_mean_phonon_energy_meV": 13, "coupling_weighted_root_mean_square_phonon_energy_meV": 17, "lambda_times_mean_square_phonon_energy_meV2": 120, "phonon_energy_below_which_half_of_lambda_lies_meV": 12, "highest_phonon_energy_meV": 33}, "structure": {"cell": {"a": 4.042, "c": 9.736}, "sites": [["Y", "2a", 0, 0, 0], ["Ni", "4d", 0, 0.5, 0.25], ["Ge", "4e", 0, 0, 0.3703]], "relaxed_in": "r²SCAN", "starting_structure": "a calculated one from the Materials Project"}, "ground_state": {"method": "r²SCAN", "program": "dft", "energy_above_hull_meV_per_atom": 0, "magnetic_order": "none"}, "notes_on_the_results": {"notes": ["The density of states is averaged over much less than 0.1 eV, and a mean over that range differs from it.", "The anisotropic transition temperature is from equations that let the gap vary over the Fermi surface, and follow the density of states away from the Fermi level. At a quarter of that temperature, the middle 90% of the states at the Fermi level have gaps of 0.044 to 0.112 meV, a spread of 87% of their mean. With a transition under 1 K, that spread is unsure, and isn't among the values.", "With an eighth of the points on the mesh for the Fermi surface, λ comes out within 1%, and the transition within 0.1 K. The full mesh's density of states is within 3% of the converged one. The phonons' own mesh wasn't refined. At q = (0.5, 0, 0.5) in the reciprocal axes of the cell that is given, where a distortion would double the primitive cell, the phonons are merely interpolated, so an instability there could be missed."]}, "run_times": {"this_property": ["r²SCAN single point, 2 runs (5 atoms): 4 s (128 k-points) and 7 s (1,125 k-points) on 4 vCPUs (AMD EPYC).", "r²SCAN relaxation (5 atoms, 512 k-points, 4 steps): 10 s on 4 vCPUs (AMD EPYC).", "r²SCAN DFPT electron–phonon coupling with its ground state, Boltzmann resistivity and Eliashberg equations (5 atoms, 432 k-points, 16-point q-mesh, 8,192-point fine k- and q-mesh): 33 min on 16 vCPUs (AMD EPYC).", "Together these used 8.8 vCPU-hours."]}}